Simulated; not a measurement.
{"formula": "Cs2AgCrCl6", "space_group": "Fm-3m", "property": "relaxed structure and formation energy", "method": {"name": "r²SCAN+U+rVV10 (U = 1 eV on Cr)", "program": "dft", "known_error": "On oxides and halides with a U in our tests, it missed measured formation enthalpies by 0.03 eV per atom and volumes by 2% on average. Its competing phases and elements may have used any of our builds. Put on one zero, their energies agreed within 0.13 meV per atom in nine of ten, but about one magnetic run in fifty ended in another state."}, "notes": ["A learned potential took the relaxation's first steps, and DFT finished it. No distortion of lower symmetry was looked for, except any that an order of spins or orbitals brings, so the crystal may be unstable against one.", "The hull is built from a list of measured and predicted phases of these elements, in the same method. Most of those were relaxed by a learned potential and then loosely by DFT, which in a few left the potential's cell as it was.", "The energies of the metals with a U, and of O₂, F₂ and Cl₂, each have a shift that is fitted to measured formation enthalpies.", "The formation energy is relative to bcc Cs, fcc Ag, Cr's fitted energy and Cl₂'s fitted energy.", "Its gap is called direct or indirect in the zone of the magnetic cell, which is twice as large as the crystal's primitive cell and folds its bands.", "In our tests on five chlorides and bromides, the gap in r²SCAN with a U was up to 1.5 eV too narrow.", "r²SCAN+U+rVV10 can choose the wrong magnetic order, or give one to a crystal that really has none."], "structure": {"cell": {"a": 10.147}, "sites": [["Cs", "8c", 0.25, 0.25, 0.25], ["Ag", "4a", 0, 0, 0], ["Cr", "4b", 0.5, 0.5, 0.5], ["Cl", "24e", 0.2658, 0, 0]], "relaxed_in": "r²SCAN+U+rVV10 (U = 1 eV on Cr)", "before_relaxation": {"source": "a calculated one from the Alexandria database", "space_group": "Fm-3m", "cell": {"a": 10.344}, "sites": [["Cs", "8c", 0.25, 0.25, 0.25], ["Ag", "4a", 0, 0, 0], ["Cr", "4b", 0.5, 0.5, 0.5], ["Cl", "24e", 0.2686, 0, 0]]}}, "values": {"formation_energy_eV_per_atom": -1.691, "energy_above_hull_meV_per_atom": 0, "band_gap_eV": 1.92, "gap_is_direct": false, "least_direct_gap_eV": 2.32, "density_g_per_cm3": 4.06, "volume_Å3_per_atom": 26.12, "magnetic_order": "antiferromagnetic", "kind_of_order_is_decided_in_this_method": true, "net_moment_μB_per_formula_unit": 0.0, "dimensions_of_bonding": 3, "is_polar": false, "nearest_neighbours_Å": {"Cr–Cl": 2.38, "Ag–Cl": 2.7, "Cs–Cl": 3.59}, "neighbours": {"Cs": "12 Cl at 3.59 Å [CsCl₁₂ cuboctahedron]", "Ag": "6 Cl at 2.70 Å [AgCl₆ octahedron]", "Cr": "6 Cl at 2.38 Å [CrCl₆ octahedron]", "Cl": "1 Cr at 2.38 Å, 1 Ag at 2.70 Å (Cr–Cl–Ag 180°) and 4 Cs at 3.59 Å"}, "lowest_mixture_of_other_formulas": [{"formula": "Cs3Cr2Cl9", "space_group": "P6_3/mmc", "share_of_atoms": 0.7, "formation_energy_eV_per_atom": -1.889, "structure_is_from": "the Materials Project"}, {"formula": "CsAgCl2", "space_group": "Cmcm", "share_of_atoms": 0.2, "formation_energy_eV_per_atom": -1.462, "structure_is_from": "the Materials Project"}, {"formula": "AgCl", "space_group": "Fm-3m", "share_of_atoms": 0.1, "formation_energy_eV_per_atom": -0.617, "structure_is_from": "the Materials Project"}], "energy_above_that_mixture_meV_per_atom": -15}, "notes_on_the_results": {"notes": ["Through its 6 Cl, Ag shares corners with 6 Cr. Through its 6 Cl, Cr shares corners with 6 Ag. That count leaves out Cs.", "Another structure of this formula, one from our own calculations in space group R-3m, lies 2 meV per atom above the crystal, which counts as a tie, and its volume is about 4% larger.", "Occupations of the d shells' natural orbitals, out of 1 for each spin, with U = 1 eV on Cr: Cr, majority 0.99 × 3, 0.38 × 2 and minority 0.24 × 2, 0.08 × 3."]}, "run_times": {"relaxation_and_ground_state": ["The learned potential PET-OMat, first guess at the structure, which DFT may not use (10 atoms): 6 s on 4 vCPUs (Intel Xeon).", "r²SCAN+U+rVV10 single point, 4 runs (spin-polarised): from 5 s (10 atoms, 4×4×4 k-mesh, light settings) to 16 s (10 atoms, 4×4×4 k-mesh) on 4 vCPUs, summing to 43 s.", "r²SCAN+U+rVV10 single point, 2 runs (20 atoms, spin-polarised): 5 s (32 k-points, light settings) and 12 s (108 k-points) on 16 vCPUs (AMD EPYC).", "r²SCAN+U+rVV10 relaxation (10 atoms, 4×4×4 k-mesh, spin-polarised, 5 steps): 10 s on 16 vCPUs (Intel Xeon).", "r²SCAN+U+rVV10 single point (10 atoms, 4×4×4 k-mesh, light settings): 5 s on 4 vCPUs (AMD EPYC).", "r²SCAN+U+rVV10 single point with band energies, 2 runs (20 atoms, 108 k-points, spin-polarised): 12 s (bands at 24 k-points) and 18 s (bands at 29 k-points) on 16 vCPUs.", "Together these used 19 vCPU-minutes."]}}